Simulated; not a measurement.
{"formula": "CaLaCu2O5", "space_group": "P4/mmm", "property": "magnetocrystalline anisotropy and orbital moments", "method": {"name": "r²SCAN with spin–orbit coupling, by second variation with a local stand-in for r²SCAN's exchange–correlation kernel in the spins' response", "program": "dft", "known_error": "On 20 ferromagnetic metals in our tests, given their measured structures and orders, it had the measured easy direction for 15 and the anisotropy constant within a factor of two for 10, but another order can reverse its sign."}, "notes": ["These values belong to the calculated collinear order, which may well not be the real one, and another order would have others.", "The finest k-mesh has 1,944 points, with 119 empty bands and a smearing of 0.1 eV.", "An element's sites are numbered as they come in the structure.", "The remaining notes are on the crystal's structure and ground state.", "Without a U, r²SCAN can turn an insulating oxide or halide with moments into a metal.", "r²SCAN can give a metal moments that are too large, or that the real one lacks, and can choose the wrong order."], "values": {"anisotropy_constant_MJ_per_m3": null}, "structure": {"cell": {"a": 3.827, "c": 7.058}, "sites": [["Ca", "1a", 0, 0, 0], ["La", "1b", 0, 0, 0.5], ["Cu", "2h", 0.5, 0.5, 0.2205], ["O", "1d", 0.5, 0.5, 0.5], ["O", "4i", 0, 0.5, 0.2196]], "relaxed_in": "r²SCAN", "starting_structure": "a calculated one from the Alexandria database"}, "ground_state": {"method": "r²SCAN", "program": "dft", "energy_above_hull_meV_per_atom": 57, "magnetic_order": "antiferromagnetic"}, "notes_on_the_results": {"notes": ["None of the figures below is given as a value, since it is an oxide or a halide that comes out as a metal, which is often false and then spoils the anisotropy.", "Spin–orbit coupling is added to the collinear state by second variation. In r²SCAN the spin moments within atomic spheres are Cu ±0.56, O1 ±0.27 μB.", "The spins come out lying in the plane at right angles to c. Along c they cost 0.153 meV per magnetic atom more, so K = −0.47 MJ/m³.", "Orbital moments within atomic spheres, in second variation, with the spins along c and then along a, and positive where parallel to the atom's spin: Cu 0.050 and 0.033; O1 0.000 and −0.003 μB.", "In the calculated order, spins are opposed in all of the Cu–Cu pairs at 3.11 Å and in all at 3.83 Å. The real crystal's pattern can be another."]}, "run_times": {"this_property": ["r²SCAN single point with force-theorem magnetic anisotropy, 2 runs (18 atoms, 243 k-points, spin-polarised): 47 s and 1.9 min (1,944-point k-mesh for the non-self-consistent bands) on 16 vCPUs (AMD EPYC).", "pymatgen, Ewald sums of magnetic dipoles: 1 s on 4 vCPUs (AMD EPYC).", "Together these used 42 vCPU-minutes."]}}